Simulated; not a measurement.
{"material": "Al0.75Sc0.25N with Ti on 18.8% of the cation sites and compensating vacancies on 6.25% of the cation sites, stress-free", "series": ["Wurtzites with 9 Ti on cation sites and 3 cation vacancies, in a cell of 48 formula units, stress-free: the host changes", "Al0.75Sc0.25N with 9 X on cation sites and 3 cation vacancies, in a cell of 48 formula units, stress-free: the element X changes", "Al0.75Sc0.25N with 3n Ti on cation sites and n cation vacancies, in a cell of 48 formula units, stress-free: the number n changes"], "method": "Plane-wave PAW DFT in our DFT code, with static nuclei, in a neutral periodic cell of 48 formula units, Al24Sc12Ti9N48. Structures were searched with the learned potential PET-MAD, which also proposed the steps, and relaxed on r²SCAN+rVV10's forces at the k-point (¼, ¼, ¼). Values in r²SCAN, PBEsol and LDA are each relaxed again in that functional, on its own lattice, and HSE06's are single points on the r²SCAN+rVV10 structures. Energies, gaps and charges are taken on four k-points that include Γ, after a search for lower electronic states, which also tries spin in the main method, and in the others if the gap is narrow. A gap is between the last filled and the first empty level there, a defect's included. The smooth cutoff is centred at 570 eV, or 510 eV in HSE06. The cell's size and c/a are free, and it keeps its hexagonal or cubic shape. The cations are in one fixed quasi-random arrangement. Coordinations are Hoppe's effective ones, with their weighted bond lengths. PET-MAD tried each compensating vacancy or guest anion on each site in turn, separately in each stress-free phase. The layered structure is the wurtzite's own cell, relaxed with each column's mean buckling held at zero, so it needn't be a minimum. Rock salt and zinc blende have a quasi-random arrangement of their own. Two cells' levels are lined up by the mean electrostatic potential at their N atoms. There is no vibrational, surface or interface energy.", "known_errors": ["The checks against measurements give mean differences, for r²SCAN+rVV10 unless another method is named. Our marks were set beforehand. A value's is in brackets, and changes between compositions or stresses have to be within 50% of their size, with 80% going the right way.", "The lattice constant a, against AlScN and GaScN films: 0.8% off on 13 values (mark 1%); the changes are 31% off; 9 of 9 go the right way. This met our marks.", "The ratio c/a, against AlScN, AlBN, GaScN and ZnMgO films: 0.9% off on 20 values (mark 1.5%); the changes are 33% off; 12 of 12 go the right way. This met our marks.", "The HSE06 gap, against AlScN, AlBN, AlYN and ZnMgO films: 12% off on 13 values (mark 10%); the changes are 39% off; 7 of 8 go the right way. This missed our marks.", "The dopant's share past which rock salt is lower than wurtzite, against where it first appears in films: 33% off on 4 values (mark 25%). This missed our marks. It's 49% against 35 to 40% in AlScN, 37% against 58% in ZnMgO, and 19% against 30% in AlCrN.", "Other dopants weren't checked, nor the effects of vacancies or strain.", "VASP's r²SCAN+rVV10 differs by 1% on 7 energies (of 339 meV per formula unit on average).", "In undoped crystals, on 33 energies (of 350 meV per formula unit on average), the differences from the RPA are 3% for r²SCAN+rVV10, 5% for r²SCAN, 9% for PBEsol, 6% for LDA and 4% for HSE06.", "A doped cell's stress-free phases are searched twice, the second time harder. So a lower form may remain.", "Another quasi-random arrangement of the dopants changed 36 energies between phases by 5% on average, and 27 meV per formula unit at most."], "doubts": ["Some of these results are doubtful; see the notes after them."], "energy_over_the_wurtzite_phase_meV_per_formula_unit": {"layered hexagonal (held flat)": {"r²SCAN+rVV10": 18.7, "r²SCAN": 25.3, "HSE06": 17.7, "methods_agree_on_the_sign": "yes among these, but the wurtzite phase isn't kept in PBEsol and LDA"}, "rock salt": {"r²SCAN+rVV10": -25.6, "r²SCAN": 16.0, "HSE06": -5.2, "methods_agree_on_the_sign": "no among these, but the wurtzite phase isn't kept in PBEsol and LDA"}, "zinc blende": {"r²SCAN+rVV10": 123.5, "r²SCAN": 118.1, "HSE06": 124.1, "methods_agree_on_the_sign": "yes among these, but the wurtzite phase isn't kept in PBEsol and LDA"}}, "lowest_of_these": {"r²SCAN+rVV10": "rock salt", "r²SCAN": "wurtzite", "HSE06": "rock salt"}, "changes": {"from": "AlN with Sc on 25% of the cation sites, stress-free", "the layered hexagonal (held flat) phase's energy over the wurtzite phase's, in meV per formula unit": {"r²SCAN+rVV10": -92.9, "r²SCAN": -97.0, "HSE06": -92.0, "methods_agree_on_the_sign": "yes among these, but the wurtzite phase isn't kept in PBEsol and LDA"}, "the rock salt phase's energy over the wurtzite phase's, in meV per formula unit": {"r²SCAN+rVV10": -183.3, "r²SCAN": -186.4, "HSE06": -165.5, "methods_agree_on_the_sign": "yes among these, but the wurtzite phase isn't kept in PBEsol and LDA"}, "the zinc blende phase's energy over the wurtzite phase's, in meV per formula unit": {"r²SCAN+rVV10": 23.7, "r²SCAN": 19.2, "HSE06": 20.4, "methods_agree_on_the_sign": "yes among these, but the wurtzite phase isn't kept in PBEsol and LDA"}, "the wurtzite phase's gap, in eV": {"r²SCAN+rVV10": -1.9, "r²SCAN": -1.9, "HSE06": -1.97, "methods_agree_on_the_sign": "yes among these, but the wurtzite phase isn't kept in PBEsol and LDA"}, "the wurtzite phase's last filled and first empty levels, in eV": {"HSE06": [1.24, -0.73]}}, "phases": {"wurtzite": {"search": "PET-MAD relaxed 339 starts, of which 102 kept this phase, and r²SCAN+rVV10 refined 9.", "r²SCAN+rVV10": {"a_A": 3.327, "c_A": 4.713, "c_over_a": 1.416, "mean_u": 0.4313, "least_and_most_buckling_of_a_column_A": [-0.01, 0.48], "volume_per_cation_site_A3": 22.59, "by_element": {"Al": {"coordination": 4.0, "bond_A": 1.903, "bader_charge_e": 2.5}, "Ti": {"coordination": 4.1, "bond_A": 1.941, "bader_charge_e": 2.04}, "Sc": {"coordination": 4.3, "bond_A": 2.104, "bader_charge_e": 1.9}, "N": {"coordination": 3.6, "bond_A": 1.945, "bader_charge_e": -2.11}}}, "r²SCAN": {"a_A": 3.325, "c_A": 4.754}, "gap_eV": {"r²SCAN+rVV10": 2.03, "r²SCAN": 2.07, "HSE06": 2.84}, "lowest_sites_found": [{"what": "cation vacancy", "bonded_sites": ["N", "N", "N", "N"], "nearest_dopant_A": 3.0, "nearest_vacancy_A": 4.5}, {"what": "cation vacancy", "bonded_sites": ["N", "N", "N", "N"], "nearest_dopant_A": 3.0, "nearest_vacancy_A": 3.3}, {"what": "cation vacancy", "bonded_sites": ["N", "N", "N", "N"], "nearest_dopant_A": 3.0, "nearest_vacancy_A": 3.3}]}, "layered hexagonal (held flat)": {"r²SCAN+rVV10": {"a_A": 3.431, "c_A": 4.289, "c_over_a": 1.25, "mean_u": 0.5, "least_and_most_buckling_of_a_column_A": [0.0, 0.0], "volume_per_cation_site_A3": 21.86, "by_element": {"Al": {"coordination": 4.4, "bond_A": 1.966, "bader_charge_e": 2.51}, "Ti": {"coordination": 4.6, "bond_A": 1.971, "bader_charge_e": 2.05}, "Sc": {"coordination": 4.7, "bond_A": 2.105, "bader_charge_e": 1.88}, "N": {"coordination": 4.2, "bond_A": 1.997, "bader_charge_e": -2.11}}}, "r²SCAN": {"a_A": 3.436, "c_A": 4.297}, "PBEsol": {"a_A": 3.433, "c_A": 4.274}, "LDA": {"a_A": 3.407, "c_A": 4.234}, "gap_eV": {"r²SCAN+rVV10": 1.4, "r²SCAN": 1.42, "PBEsol": 1.06, "LDA": 1.02, "HSE06": 2.24}, "last_filled_and_first_empty_levels'_shifts_from_the_wurtzite_phase_eV": {"HSE06": [0.27, -0.33]}}, "rock salt": {"search": "PET-MAD relaxed 211 starts, of which 211 kept this phase, and r²SCAN+rVV10 refined 18.", "r²SCAN+rVV10": {"a_A": 4.214, "volume_per_cation_site_A3": 18.7, "by_element": {"Al": {"coordination": 5.8, "bond_A": 2.056, "bader_charge_e": 2.53}, "Sc": {"coordination": 5.9, "bond_A": 2.163, "bader_charge_e": 1.89}, "Ti": {"coordination": 5.3, "bond_A": 2.041, "bader_charge_e": 2.06}, "N": {"coordination": 5.3, "bond_A": 2.078, "bader_charge_e": -2.12}}}, "r²SCAN": {"a_A": 4.221}, "PBEsol": {"a_A": 4.208}, "LDA": {"a_A": 4.173}, "gap_eV": {"r²SCAN+rVV10": 1.11, "r²SCAN": 1.15, "PBEsol": 0.75, "LDA": 0.68, "HSE06": 1.82}, "last_filled_and_first_empty_levels'_shifts_from_the_wurtzite_phase_eV": {"HSE06": [0.0, -1.02]}, "lowest_sites_found": [{"what": "cation vacancy", "bonded_sites": ["N", "N", "N", "N", "N", "N"], "nearest_dopant_A": 3.0, "nearest_vacancy_A": 5.2}, {"what": "cation vacancy", "bonded_sites": ["N", "N", "N", "N", "N", "N"], "nearest_dopant_A": 3.0, "nearest_vacancy_A": 3.0}, {"what": "cation vacancy", "bonded_sites": ["N", "N", "N", "N", "N", "N"], "nearest_dopant_A": 3.0, "nearest_vacancy_A": 3.0}]}, "zinc blende": {"search": "PET-MAD relaxed 211 starts, of which 211 kept this phase, and r²SCAN+rVV10 refined 5.", "r²SCAN+rVV10": {"a_A": 4.533, "volume_per_cation_site_A3": 23.29, "by_element": {"Al": {"coordination": 4.0, "bond_A": 1.902, "bader_charge_e": 2.48}, "Sc": {"coordination": 4.1, "bond_A": 2.103, "bader_charge_e": 1.89}, "Ti": {"coordination": 3.9, "bond_A": 1.92, "bader_charge_e": 2.01}, "N": {"coordination": 3.5, "bond_A": 1.938, "bader_charge_e": -2.09}}}, "r²SCAN": {"a_A": 4.542}, "PBEsol": {"a_A": 4.533}, "LDA": {"a_A": 4.495}, "gap_eV": {"r²SCAN+rVV10": 1.78, "r²SCAN": 1.8, "PBEsol": 1.47, "LDA": 1.44, "HSE06": 2.46}, "last_filled_and_first_empty_levels'_shifts_from_the_wurtzite_phase_eV": {"HSE06": [-0.16, -0.53]}, "lowest_sites_found": [{"what": "cation vacancy", "bonded_sites": ["N", "N", "N", "N"], "nearest_dopant_A": 3.2, "nearest_vacancy_A": 3.2}, {"what": "cation vacancy", "bonded_sites": ["N", "N", "N", "N"], "nearest_dopant_A": 3.2, "nearest_vacancy_A": 3.2}, {"what": "cation vacancy", "bonded_sites": ["N", "N", "N", "N"], "nearest_dopant_A": 3.2, "nearest_vacancy_A": 3.2}]}}, "r²SCAN+rVV10_structure_of_the_wurtzite_phase": {"cell_A": [[9.981, 0.0, 0.0], [0.0, 11.525, 0.0], [0.0, 0.0, 9.425]], "fractional_positions": {"Al": "0.9988 0.0036 0.0099; 0.1640 0.2493 0.0131; 0.9956 0.1619 0.2547; 0.1631 0.4095 0.2516; 0.9990 0.0010 0.5103; 0.9988 0.1641 0.7654; 0.9947 0.4930 0.0065; 0.1546 0.9189 0.2571; 0.0024 0.5024 0.5086; 0.1559 0.7521 0.5238; 0.1635 0.9244 0.7562; 0.3374 0.1725 0.2727; 0.5055 0.4061 0.2730; 0.3363 0.4964 0.0123; 0.4991 0.7503 0.0045; 0.5014 0.9204 0.2579; 0.4999 0.7551 0.5080; 0.4982 0.9140 0.7572; 0.8387 0.2472 0.0117; 0.6627 0.1655 0.2746; 0.8413 0.2439 0.5096; 0.8317 0.7506 0.0106; 0.8362 0.9231 0.2591; 0.8456 0.9164 0.7602", "Ti": "0.1513 0.2507 0.4950; 0.1658 0.4157 0.7550; 0.9993 0.6677 0.2274; 0.6729 0.9949 0.5035; 0.6769 0.1627 0.7430; 0.8461 0.4185 0.7272; 0.6667 0.5016 0.9771; 0.8429 0.7514 0.5031; 0.6790 0.6769 0.7372", "Sc": "0.1440 0.7478 0.9602; 0.3279 0.0064 0.9987; 0.5043 0.2571 0.9822; 0.3252 0.9909 0.4887; 0.3374 0.1716 0.7222; 0.5225 0.4160 0.6781; 0.3255 0.6748 0.2333; 0.3283 0.5038 0.4739; 0.3337 0.6645 0.7419; 0.6722 0.9946 0.0007; 0.8262 0.4121 0.2714; 0.6612 0.6622 0.2617", "N": "0.9963 0.0027 0.2088; 0.1638 0.2452 0.2168; 0.9937 0.1574 0.4549; 0.1495 0.4125 0.4521; 0.9991 0.0060 0.7096; 0.1451 0.2521 0.7007; 0.0012 0.1678 0.9653; 0.1659 0.4153 0.9650; 0.0068 0.4922 0.2095; 0.1495 0.7632 0.1983; 0.0078 0.6600 0.4516; 0.1425 0.9077 0.4579; 0.0094 0.4961 0.7122; 0.1687 0.7657 0.7245; 0.9757 0.6521 0.0051; 0.1521 0.9290 0.9557; 0.3300 0.0028 0.2331; 0.5027 0.2438 0.2178; 0.3101 0.1684 0.4744; 0.5042 0.4288 0.4654; 0.3353 0.9913 0.7161; 0.5220 0.2444 0.7413; 0.3193 0.1800 0.9502; 0.4997 0.4344 0.9498; 0.3318 0.4848 0.2181; 0.5004 0.7644 0.2059; 0.3290 0.6895 0.4704; 0.5097 0.9125 0.4585; 0.3249 0.4878 0.6998; 0.5093 0.7568 0.7096; 0.3382 0.6597 0.9762; 0.4978 0.9074 0.9559; 0.6673 0.0012 0.2261; 0.8294 0.2358 0.2139; 0.6896 0.1526 0.4762; 0.8535 0.4043 0.4915; 0.6707 0.9891 0.7164; 0.8433 0.2439 0.7107; 0.6885 0.1652 0.9489; 0.8407 0.4049 0.9557; 0.6554 0.4916 0.1904; 0.8349 0.7620 0.2197; 0.6723 0.6888 0.4811; 0.8422 0.9203 0.4604; 0.6914 0.5135 0.7451; 0.8343 0.7638 0.7021; 0.6670 0.6788 0.9601; 0.8505 0.9085 0.9595"}}, "notes_on_the_results": {"doubts": ["In PBEsol, the wurtzite phase flattened into the non-polar layered structure. It ended with a mean buckling of 0.01 Å, 23 columns flat, and its atoms 0.13 Å rms sideways from their sites.", "In LDA, the wurtzite phase flattened into the non-polar layered structure. It ended with a mean buckling of 0.01 Å, 24 columns flat, and its atoms 0.13 Å rms sideways from their sites."]}, "run_times": ["one phase's search with PET-MAD, and its r²SCAN+rVV10 relaxations in our DFT code, 6 runs (93 atoms): 425 to 2,479 s each on 8 vCPUs (AMD EPYC).", "one route's r²SCAN+rVV10 relaxations and elastic bands in our DFT code, with starts and steps from PET-MAD (93 atoms): 341 s on 8 vCPUs (AMD EPYC).", "r²SCAN+rVV10 single points in our DFT code, with a search for lower electronic states and Bader charges (93 atoms): 314 s on 16 vCPUs (AMD EPYC).", "the phases, bands and saddle relaxed again in r²SCAN, in our DFT code, with steps from PET-MAD (93 atoms): 227 s on 8 vCPUs (AMD EPYC).", "r²SCAN single points in our DFT code, with a search for lower electronic states (93 atoms): 137 s on 16 vCPUs (AMD EPYC).", "the phases, bands and saddle relaxed again in PBEsol, in our DFT code, with steps from PET-MAD (93 atoms): 236 s on 8 vCPUs (AMD EPYC).", "PBEsol single points in our DFT code, with a search for lower electronic states (93 atoms): 25 s on 16 vCPUs (AMD EPYC).", "the phases, bands and saddle relaxed again in LDA, in our DFT code, with steps from PET-MAD (93 atoms): 185 s on 8 vCPUs (AMD EPYC).", "LDA single points in our DFT code, with a search for lower electronic states (93 atoms): 68 s on 16 vCPUs (AMD EPYC).", "HSE06 single points in our DFT code, with a search for lower electronic states (93 atoms): 58 s on one H200."]}